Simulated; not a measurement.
{"material": "amorphous Al₅₀Hf₂₉Sc₂₁ oxide", "nominal_atomic_percent": {"Al": 18.9, "Hf": 10.96, "O": 62.19, "Sc": 7.94}, "how_its_cells_were_made": "The learned potential PET-MAD-S 1.6 cooled 6 melts of about 100 atoms (starting temperature 4100 to 4500 K) at 90 to 98 K/ps, with its pressure corrected to DFT's, to 45% of their starting temperature, and then to 300 K in a few ps. VASP, in r²SCAN+rVV10 without spin, then relaxed each glass's atoms and volume at 0 K. Springs kept the hot anions from pairing. So fast a quench leaves more disorder than a real glass has, and the composition may really crystallise or unmix.", "cell": "Number 3 of 6. One cell's values scatter about the glass's.", "atoms_in_the_cell": {"Al": 18, "Hf": 11, "O": 61, "Sc": 8}, "structure": {"method": "A learned potential's quench, last relaxed in r²SCAN+rVV10 by our DFT code.", "cubic_cell_side_angstrom": 10.334, "positions_angstrom": {"Al": [[1.14, 1.29, 3.57], [0.68, 2.08, 0.47], [0.44, 7.72, 5.96], [3.02, 3.4, 2.08], [7.29, 5.43, 5.59], [3.04, 8.99, 3.44], [4.98, 0.92, 2.44], [8.63, 2.25, 9.58], [0.51, 6.98, 8.95], [2.63, 7.78, 0.74], [2.43, 10.0, 5.94], [7.32, 2.88, 7.06], [7.98, 5.17, 9.44], [4.17, 5.77, 2.55], [7.69, 5.81, 2.48], [9.04, 8.37, 3.28], [3.28, 0.34, 0.41], [6.43, 9.96, 9.71]], "Hf": [[5.4, 2.55, 10.12], [2.62, 4.29, 4.85], [5.61, 6.21, 10.25], [9.69, 10.18, 8.03], [7.99, 1.06, 1.87], [4.33, 7.52, 5.8], [2.53, 4.64, 9.74], [8.45, 0.86, 5.14], [10.01, 4.79, 7.17], [2.28, 1.9, 7.88], [7.29, 8.04, 6.93]], "O": [[0.79, 6.58, 7.28], [4.87, 0.41, 9.92], [10.19, 8.55, 9.35], [9.45, 5.18, 2.7], [8.76, 9.88, 0.74], [10.24, 7.52, 4.3], [3.91, 9.81, 2.09], [1.9, 10.22, 4.22], [8.44, 3.65, 8.5], [7.54, 7.54, 3.08], [2.09, 2.77, 3.48], [9.49, 8.85, 6.53], [7.7, 9.33, 8.6], [5.31, 8.57, 7.22], [5.9, 5.96, 2.05], [3.94, 4.54, 0.96], [4.15, 7.14, 1.07], [7.07, 6.62, 8.72], [8.58, 6.29, 6.46], [8.98, 10.1, 3.43], [1.23, 3.8, 8.26], [6.73, 1.94, 5.62], [2.28, 9.26, 10.31], [3.79, 1.88, 1.38], [3.7, 3.12, 8.99], [2.12, 1.35, 9.81], [1.7, 6.54, 10.18], [7.21, 1.29, 10.07], [7.89, 6.06, 0.68], [10.13, 1.35, 9.33], [1.86, 8.16, 2.3], [3.13, 3.11, 6.37], [4.34, 4.15, 3.5], [0.83, 0.91, 1.84], [4.16, 7.37, 3.62], [6.31, 8.37, 0.29], [4.14, 5.7, 8.87], [8.06, 2.2, 3.57], [2.16, 8.24, 5.97], [9.63, 5.75, 9.09], [2.37, 5.42, 2.93], [0.68, 4.69, 5.29], [9.76, 7.8, 1.7], [4.86, 1.43, 4.1], [10.26, 1.83, 4.69], [6.41, 4.32, 9.97], [6.42, 10.16, 2.33], [7.36, 4.77, 3.96], [1.09, 0.39, 7.04], [4.1, 9.4, 4.92], [8.56, 1.3, 7.22], [6.24, 6.87, 5.57], [7.13, 9.66, 5.61], [5.92, 2.44, 8.12], [1.59, 3.56, 0.87], [3.67, 5.62, 5.99], [8.69, 3.73, 6.01], [3.56, 0.61, 6.96], [6.18, 2.3, 1.85], [9.22, 2.56, 0.89], [6.31, 4.34, 6.51]], "Sc": [[5.32, 0.41, 5.86], [6.1, 3.04, 3.9], [0.41, 9.43, 0.98], [9.43, 3.72, 4.13], [8.34, 7.95, 0.02], [4.58, 4.21, 7.4], [5.73, 8.24, 2.33], [0.64, 6.41, 2.74]]}}, "density": {"method": "The volume that VASP's r²SCAN+rVV10 gave after the learned potential's quench.", "known_error": "It was 4% from the measured density (root mean square) in 45 oxide glasses and dense films.", "g_per_cm3": 5.69}, "thermal_conductivity": {"method": "Calculated by the harmonic theory of Allen and Feldman, in r²SCAN+rVV10 without spin, by our plane-wave PAW DFT code. That relaxed the cell's atoms again at its volume, to 0.003 eV/Å, and found its force constants by perturbation theory, at 500 eV and Γ. They were interpolated to 4×4×4 wavevectors, with the long-ranged forces of the Born charges. A mode's diffusivity sums its couplings to the others by the heat flux, and we gave that sum's delta function a Gaussian's standard deviation of 1.4 meV, which is four spacings of the lower half of the modes. The modes have Bose–Einstein statistics, and the structure is frozen at every temperature. Anharmonicity, the long free paths of sound waves, any electrons' heat and a film's interfaces are left out.", "known_error": "It usually reads low, and it failed its check on films. For about 55 bulk oxide glasses at room temperature, it gave a median 0.8 of the measured value, and 0.65 to 1.1 for eight in ten. About a quarter of those were measured as diffusivities, which we multiplied by our own heat capacities. For 19 oxide and nitride films the median was 0.8 too, but that range was 0.5 to 1.6, and it predicted the changes between one laboratory's films no better than assuming none. In–Zn and In–Ga–Zn oxides read 0.45 to 0.75, and no oxide of Hf or Zr could be checked. Other temperatures are nearly unchecked, and the cold values can be much lower still, as Si₃N₄'s was at 100 K.", "at_300_k_w_per_m_k": 1.02, "along_x_y_and_z_at_300_k_w_per_m_k": [1.07, 1.06, 0.947], "by_temperature_w_per_m_k": {"100 K": 0.399, "150 K": 0.619, "200 K": 0.796, "250 K": 0.928, "300 K": 1.02, "400 K": 1.15, "500 K": 1.22, "600 K": 1.26}}, "dielectric_response": {"method": "Perturbation theory in r²SCAN+rVV10 by our DFT code, on a shifted 2×2×2 mesh, with the ions' part from the harmonic modes at Γ. One soft mode can dominate that part in a cell.", "known_error": "These weren't themselves checked against measurements. In 356 oxide cells both constants were a median 2% above those of a method in VASP, whose static constant erred by about 25% against measured oxides. That one was 1.6 to 1.8 times too high for five of nine films with much La or Zr, and only 0.4 to 0.6 of the four highest measured constants, those of Nb₂O₅, SrTa₂O₆, LaLuO₃ and a bismuth borate.", "electronic_dielectric_constant": 3.72, "static_dielectric_constant": 15.1, "mean_born_charges_e": {"Al": 2.91, "Hf": 4.82, "O": -2.2, "Sc": 3.62}}, "run_times": ["r²SCAN+rVV10 relaxation, perturbation theory with a field and Allen–Feldman sums in our DFT code (98 atoms): 488 s on 16 vCPUs (AMD EPYC)."]}